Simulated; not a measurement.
{"material": "amorphous SiO₂/largely crystalline HfO₂ with an oxide layer of 75% Li and 25% Ba", "family": "dipole layers between amorphous silica and largely crystalline hafnia", "design": {"dopant": "Li", "codopant": "Ba", "share": 25}, "added_cations_1e14_per_cm2": {"Ba": 1.81, "Li": 5.44}, "method": "Learned potentials made this structure. NEP89 quenched the two films, and PET-MAD relaxed them, and then, with every mass set to 25 u, melted the middle of the stack at 5000 K, held it at 3200 K for 4.5 ps, cooled it to 1400 K in 9 ps and then to 100 K, and relaxed it. r²SCAN at 500 eV (PAW, Γ point, dipole correction) then relaxed it for up to 12 steps, towards 0.12 eV/Å. Atoms tagged 0 stayed where the potentials put them, and those tagged 2 moved as one body. The undoped stacks' and crystalline oxides' values were calculated beforehand in the DFT code, with the same PAW files. A threshold shift is the vacuum step of a blank, which is the same stack with a layer of HfO₂, less this stack's.", "check_against_measurements": "This method missed its check: for six elements, differences between mean shifts were 0.32 V off, where 0.25 was allowed and predicting no change gives 0.44. That supports a large change's direction, and not its size. The other quantities are unchecked. No measured shift was compared for Ba. No measured shift was compared for Li.", "limits": "There is no silicon channel, gate metal or fixed charge, and the layer was put at the interface by hand. The potentials have no explicit long-range electrostatics. PET-MAD's energies favour large dipoles more than r²SCAN's do, so it probably exaggerates differences between layers. The slab's free faces can set its gap. The melt's height is fixed by an assumed volume for each oxide, which the added thickness mostly repeats.", "note": "This is one small glass. Its step scatters from glass to glass by 0.6 to 1.2 V, depending on the layer, so only the mean of many is a prediction. A state's shares are as the DFT code divides it among the atoms, and another division would give other shares.", "zero_of_the_shifts": "The blank only adds HfO₂ to HfO₂, which should shift nothing, yet its vacuum step lies 0.26 ± 0.05 V from that of the stack with no layer, for an unknown cause. So the zero of these shifts is unsure by about that much, and those from the blank were mostly more negative than the measured ones.", "threshold_shift_of_all_cells_V": {"mean": -1.077, "standard_error": 0.077, "cells": 126, "mean_from_the_stack_with_no_layer": -0.805}, "r2SCAN": {"vacuum_step_hafnia_less_silica_eV": -2.714, "slab_gap_eV": 2.558, "highest_filled_state_shares": {"O": 0.94, "Si": 0.04, "Hf": 0.0, "Ba": 0.0, "Li": 0.02}, "lowest_empty_state_shares": {"O": 0.39, "Si": 0.0, "Hf": 0.61, "Ba": 0.0, "Li": 0.0}, "threshold_shift_V": 1.034, "largest_force_left_eV_per_angstrom": 0.074, "dopants": {"Ba": {"effective_coordination_number": 5.24, "oxygen_bond_angstrom": 2.72, "share_of_its_oxygens_on_Si": 0.64, "share_of_its_oxygens_on_Hf": 0.64}, "Li": {"effective_coordination_number": 2.66, "oxygen_bond_angstrom": 1.936, "share_of_its_oxygens_on_Si": 0.77, "share_of_its_oxygens_on_Hf": 0.54}}, "Si_O_Si_bridges": 38, "oxygens_on_one_Si": 20, "O_O_bonds": 0}, "structure_from_the_learned_potentials": {"cell_angstrom": [10.5, 10.5, 28.0], "elements": "O O Si O O Si O Si Si O O O Si O O O O O O O O O O Si O O O O O Si Si O Si Si O O O O Si O O O O Si Si O Si Si Si O O Si Si O Si O O O Si O O O Si O Si O O Si O O O Si O O Hf O O O Hf O Hf O O O O O O Hf O O Hf O O O O O Hf O Hf O Hf O Hf O Hf Hf O Hf Hf Hf O Hf O O Hf O O Hf O Hf O Hf O O O O O O O O Hf Hf O Hf O O O O Hf O Hf O O O Ba O Li Li Ba O Li O O O Li Li Li", "tags": "1011100100000111101111000110011001011110001000101000001011010010000110101212212112111221121111211222112222122221212121221122122111121112222112121111111111111", "positions_angstrom": [[6.884, 7.338, 11.374], [4.267, 9.809, 8.738], [4.698, 9.546, 16.136], [9.206, 2.172, 13.758], [1.197, 2.612, 12.991], [1.011, 0.326, 6.69], [6.202, 9.382, 6.817], [7.15, 7.045, 12.988], [4.406, 6.244, 7.159], [1.91, 1.123, 5.589], [3.037, 5.492, 7.55], [6.726, 3.792, 5.129], [10.164, 8.204, 6.577], [1.035, 6.438, 9.96], [1.615, 5.914, 16.566], [0.966, 8.142, 12.267], [9.939, 4.325, 11.915], [7.624, 4.59, 7.548], [2.301, 9.051, 10.24], [5.963, 7.932, 13.688], [4.924, 0.333, 15.207], [2.81, 1.148, 10.121], [8.337, 10.475, 7.808], [10.288, 6.881, 9.119], [7.386, 8.302, 8.856], [2.174, 4.166, 9.389], [8.658, 9.302, 10.95], [5.408, 3.419, 7.411], [9.9, 5.67, 8.113], [2.442, 8.101, 11.517], [4.354, 7.786, 13.785], [10.489, 1.35, 7.396], [3.357, 1.663, 6.116], [2.162, 5.442, 10.462], [8.288, 2.269, 6.476], [0.947, 4.956, 14.2], [3.165, 6.636, 10.974], [2.102, 4.543, 11.814], [7.92, 7.985, 10.327], [9.252, 4.658, 5.626], [2.946, 2.609, 7.396], [0.332, 9.541, 5.964], [4.02, 8.373, 15.259], [2.288, 4.052, 7.725], [7.985, 3.82, 6.157], [8.599, 2.178, 9.112], [0.758, 4.208, 12.755], [4.647, 9.438, 7.196], [2.801, 10.309, 9.314], [0.233, 6.815, 5.942], [1.908, 10.267, 7.914], [6.268, 4.406, 8.4], [8.918, 1.454, 7.714], [4.84, 5.424, 5.793], [7.791, 1.378, 13.241], [10.433, 8.205, 8.192], [10.418, 0.472, 12.138], [6.426, 3.89, 9.895], [7.622, 9.087, 7.471], [9.109, 6.908, 10.202], [4.16, 0.255, 6.343], [5.475, 5.844, 8.368], [0.144, 1.464, 13.383], [4.175, 7.852, 6.949], [10.364, 5.351, 6.581], [8.543, 8.26, 6.418], [1.026, 4.237, 6.724], [6.359, 9.216, 18.552], [8.607, 7.628, 13.449], [4.233, 2.712, 5.199], [3.572, 8.576, 12.606], [5.255, 3.833, 5.814], [6.958, 5.502, 13.344], [6.656, 0.712, 22.81], [6.288, 2.505, 18.538], [6.659, 4.212, 22.82], [1.405, 0.71, 22.811], [9.332, 9.869, 16.737], [2.7, 9.453, 22.442], [3.67, 9.869, 17.297], [9.8, 2.674, 18.588], [9.426, 2.46, 21.051], [9.4, 5.87, 17.186], [9.849, 0.746, 19.241], [7.818, 8.448, 18.7], [9.098, 7.712, 22.863], [6.704, 5.959, 20.859], [5.158, 2.236, 15.534], [9.554, 2.185, 16.723], [6.701, 9.462, 20.853], [4.561, 5.936, 18.415], [1.108, 9.716, 17.934], [3.225, 0.712, 19.598], [4.403, 2.273, 17.543], [6.705, 2.469, 20.857], [6.729, 2.771, 16.659], [0.365, 0.665, 16.569], [1.453, 5.956, 20.859], [2.703, 2.456, 22.444], [6.657, 7.713, 22.812], [1.294, 5.967, 18.498], [0.1, 4.384, 19.247], [7.952, 9.459, 22.437], [4.173, 9.455, 21.051], [0.039, 0.71, 21.337], [7.953, 2.458, 22.441], [10.427, 7.526, 19.216], [7.953, 5.959, 22.444], [2.702, 5.954, 22.446], [0.038, 7.709, 21.338], [3.846, 7.706, 22.869], [8.248, 5.851, 18.722], [3.851, 4.205, 22.871], [0.713, 0.598, 14.646], [5.287, 7.707, 21.341], [2.807, 4.614, 18.791], [4.175, 5.957, 21.058], [9.705, 9.115, 12.605], [1.405, 7.706, 22.814], [0.042, 4.21, 21.341], [4.275, 5.546, 16.579], [2.822, 9.37, 18.951], [9.097, 0.707, 22.862], [9.424, 9.46, 21.045], [3.832, 3.444, 14.698], [3.845, 0.701, 22.864], [1.455, 2.466, 20.857], [3.825, 6.247, 13.784], [1.322, 2.111, 17.833], [6.55, 6.019, 17.939], [2.928, 5.173, 15.176], [5.292, 4.209, 21.345], [6.225, 0.387, 18.877], [2.925, 2.539, 18.885], [5.221, 8.137, 19.137], [4.178, 2.459, 21.057], [1.451, 9.457, 20.855], [9.101, 4.207, 22.864], [5.287, 0.707, 21.339], [8.052, 3.719, 18.779], [9.636, 9.306, 18.618], [1.408, 4.209, 22.819], [2.846, 7.278, 18.773], [9.425, 5.959, 21.055], [8.319, 4.24, 15.165], [8.188, 10.345, 13.705], [1.942, 2.442, 10.868], [8.966, 0.829, 10.631], [5.218, 4.159, 12.155], [6.596, 2.224, 14.032], [8.815, 3.75, 10.452], [6.141, 9.185, 16.869], [7.558, 1.601, 11.683], [5.259, 4.091, 19.266], [6.96, 2.09, 10.011], [7.809, 9.608, 15.47], [0.114, 6.183, 15.63]]}, "structure_after_r2SCAN": {"cell_angstrom": [10.5, 10.5, 28.0], "elements": "O O Si O O Si O Si Si O O O Si O O O O O O O O O O Si O O O O O Si Si O Si Si O O O O Si O O O O Si Si O Si Si Si O O Si Si O Si O O O Si O O O Si O Si O O Si O O O Si O O Hf O O O Hf O Hf O O O O O O Hf O O Hf O O O O O Hf O Hf O Hf O Hf O Hf Hf O Hf Hf Hf O Hf O O Hf O O Hf O Hf O Hf O O O O O O O O Hf Hf O Hf O O O O Hf O Hf O O O Ba O Li Li Ba O Li O O O Li Li Li", "tags": "1011100100000111101111000110011001011110001000101000001011010010000110101212212112111221121111211222112222122221212121221122122111121112222112121111111111111", "positions_angstrom": [[6.848, 7.294, 11.337], [4.267, 9.809, 8.738], [4.697, 9.467, 16.047], [9.222, 2.062, 13.681], [1.179, 2.551, 12.846], [1.011, 0.326, 6.69], [6.202, 9.382, 6.817], [7.125, 6.966, 12.938], [4.406, 6.244, 7.159], [1.91, 1.123, 5.589], [3.037, 5.492, 7.55], [6.726, 3.792, 5.129], [10.164, 8.204, 6.577], [1.047, 6.448, 9.94], [1.622, 5.845, 16.515], [0.996, 8.071, 12.253], [9.861, 4.314, 11.954], [7.624, 4.59, 7.548], [2.301, 9.042, 10.226], [5.954, 7.844, 13.677], [4.909, 0.247, 15.111], [2.822, 1.148, 10.104], [8.337, 10.475, 7.808], [10.288, 6.881, 9.119], [7.386, 8.302, 8.856], [2.179, 4.155, 9.392], [8.649, 9.245, 10.949], [5.408, 3.419, 7.411], [9.9, 5.67, 8.113], [2.46, 8.075, 11.485], [4.343, 7.719, 13.734], [10.489, 1.35, 7.396], [3.357, 1.663, 6.116], [2.159, 5.446, 10.444], [8.288, 2.269, 6.476], [0.93, 4.818, 14.2], [3.192, 6.616, 10.934], [2.044, 4.57, 11.803], [7.904, 7.944, 10.314], [9.252, 4.658, 5.626], [2.946, 2.609, 7.396], [0.332, 9.541, 5.964], [3.98, 8.294, 15.206], [2.288, 4.052, 7.725], [7.985, 3.82, 6.157], [8.599, 2.178, 9.112], [0.719, 4.154, 12.716], [4.647, 9.438, 7.196], [2.803, 10.305, 9.307], [0.233, 6.815, 5.942], [1.908, 10.267, 7.914], [6.268, 4.406, 8.4], [8.918, 1.454, 7.714], [4.84, 5.424, 5.793], [7.803, 1.278, 13.168], [10.433, 8.205, 8.192], [10.424, 0.365, 12.067], [6.429, 3.862, 9.886], [7.622, 9.087, 7.471], [9.107, 6.879, 10.202], [4.16, 0.255, 6.343], [5.475, 5.844, 8.368], [0.165, 1.381, 13.282], [4.175, 7.852, 6.949], [10.364, 5.351, 6.581], [8.543, 8.26, 6.418], [1.026, 4.237, 6.724], [6.366, 9.122, 18.426], [8.586, 7.534, 13.401], [4.233, 2.712, 5.199], [3.598, 8.547, 12.566], [5.255, 3.833, 5.814], [6.908, 5.418, 13.26], [6.647, 0.602, 22.718], [6.293, 2.412, 18.418], [6.65, 4.102, 22.728], [1.396, 0.6, 22.718], [9.374, 9.742, 16.616], [2.692, 9.342, 22.349], [3.703, 9.795, 17.24], [9.817, 2.559, 18.482], [9.418, 2.35, 20.959], [9.364, 5.741, 17.055], [9.848, 0.633, 19.14], [7.827, 8.38, 18.589], [9.089, 7.602, 22.77], [6.696, 5.848, 20.766], [5.168, 2.147, 15.42], [9.562, 2.056, 16.632], [6.692, 9.352, 20.761], [4.579, 5.836, 18.336], [1.128, 9.614, 17.851], [3.252, 0.61, 19.536], [4.403, 2.165, 17.436], [6.696, 2.358, 20.764], [6.724, 2.707, 16.556], [0.386, 0.564, 16.462], [1.444, 5.846, 20.766], [2.694, 2.346, 22.352], [6.648, 7.603, 22.719], [1.319, 5.86, 18.437], [0.083, 4.288, 19.15], [7.944, 9.348, 22.344], [4.164, 9.344, 20.959], [0.03, 0.6, 21.244], [7.945, 2.348, 22.348], [10.41, 7.397, 19.12], [7.944, 5.849, 22.351], [2.693, 5.844, 22.354], [0.029, 7.599, 21.245], [3.838, 7.596, 22.776], [8.273, 5.718, 18.615], [3.842, 4.094, 22.778], [0.774, 0.549, 14.555], [5.278, 7.596, 21.248], [2.813, 4.498, 18.732], [4.167, 5.846, 20.965], [9.709, 9.023, 12.572], [1.396, 7.596, 22.721], [0.033, 4.099, 21.249], [4.259, 5.453, 16.517], [2.834, 9.27, 18.866], [9.089, 0.596, 22.77], [9.416, 9.35, 20.953], [3.826, 3.371, 14.631], [3.837, 0.591, 22.772], [1.447, 2.356, 20.765], [3.802, 6.183, 13.723], [1.335, 2.006, 17.746], [6.56, 5.915, 17.878], [2.917, 5.091, 15.1], [5.283, 4.098, 21.252], [6.239, 0.282, 18.767], [2.951, 2.425, 18.781], [5.235, 8.052, 19.036], [4.169, 2.349, 20.965], [1.442, 9.347, 20.762], [9.092, 4.097, 22.772], [5.278, 0.596, 21.246], [8.061, 3.589, 18.691], [9.661, 9.196, 18.498], [1.4, 4.099, 22.727], [2.858, 7.182, 18.725], [9.417, 5.849, 20.962], [8.34, 4.16, 14.986], [8.195, 10.253, 13.654], [1.909, 2.469, 10.745], [8.966, 0.754, 10.566], [5.152, 4.084, 12.083], [6.607, 2.132, 13.952], [8.761, 3.706, 10.467], [6.148, 9.084, 16.749], [7.569, 1.508, 11.617], [5.259, 3.976, 19.175], [6.938, 2.037, 9.965], [7.808, 9.455, 15.374], [0.104, 6.039, 15.581]]}, "run_times": ["melt and quench of 2 cells with the learned potential PET-MAD, 64 runs (157 atoms): 1,957 to 4,808 s each on 4 vCPUs (AMD EPYC, Intel Xeon).", "r²SCAN relaxation, 126 runs (157 atoms): 85 to 944 s each on 16 vCPUs (AMD EPYC, Intel Xeon).", "HSE06 single point, 4 runs (157 atoms): 383 to 562 s each on 16 vCPUs (AMD EPYC)."]}